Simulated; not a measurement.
{"formula": "VFe5", "space_group": "P4/mmm", "property": "relaxed structure and formation energy", "method": {"name": "r²SCAN", "program": "dft", "known_error": "On magnetic metals in our tests, it missed measured formation enthalpies by 0.08 eV per atom and volumes by 2% on average. Its competing phases and elements may have used any of our builds. Put on one zero, their energies agreed within 0.13 meV per atom in nine of ten, but about one magnetic run in fifty ended in another state."}, "notes": ["A learned potential took the relaxation's first steps, and DFT finished it. No distortion of lower symmetry was looked for, except any that an order of spins or orbitals brings, so the crystal may be unstable against one.", "The hull is built from a list of measured and predicted phases of these elements, in the same method. Most of those were relaxed by a learned potential and then loosely by DFT, which in a few left the potential's cell as it was.", "In our tests the cohesive energies of 22 transition metals missed by 0.4 eV per atom on average, and a compound carries its elements' errors in proportion.", "The states at the Fermi level are averaged over about 0.1 eV.", "A label such as Fe1 counts that element's sites, in the structure's order.", "The formation energy is relative to bcc V and ferromagnetic bcc Fe.", "Our list of phases has no other structure of this formula, so none was compared.", "r²SCAN puts the magnetic metals Cr, Fe and Co too low in energy beside many of their compounds, so one that has been made can seem unstable, most of all where that element is among its competing phases. In our tests, the formation energies of CoSb, Co₂P, Zr₂Co, HfCo₂, FeGe, FeSi and Cr₃Si lay about 0.1 to 0.2 eV per atom above measured ones, but those of Pt's alloys with Cr or Fe (CrPt₃, FePt, FePt₃ and Fe₃Pt) lay about as far below.", "r²SCAN can give a metal moments that are too large, or that the real one lacks, and can choose the wrong order."], "values": {"formation_energy_eV_per_atom": -0.066, "energy_above_hull_meV_per_atom": 25, "cohesive_energy_eV_per_atom": 4.73, "band_gap_eV": 0.0, "states_at_fermi_level_per_eV_per_atom": 0.5, "unenhanced_sommerfeld_coefficient_mJ_per_K2_per_mol_of_atoms": 1.18, "density_g_per_cm3": 7.65, "volume_Å3_per_atom": 11.94, "magnetic_order": "ferrimagnetic", "kind_of_order_is_decided_in_this_method": true, "net_moment_μB_per_formula_unit": 10.73, "dimensions_of_bonding": 3, "is_polar": false, "nearest_neighbours_Å": {"Fe–Fe": 2.49, "V–Fe": 2.51}, "neighbours": {"V": "10 Fe (8 at 2.51 and 2 at 2.84 Å) and 4 V at 2.91 Å", "Fe1": "14 Fe (8 at 2.49, 2 at 2.81 and 4 at 2.91 Å)", "Fe2": "13 Fe (8 at 2.49, 1 at 2.80 and 4 at 2.91 Å) and 1 V at 2.84 Å", "Fe3": "10 Fe (4 at 2.49 and 6 at 2.81 to 2.91 Å) and 4 V at 2.51 Å"}, "lowest_mixture_of_other_formulas": [{"formula": "VFe7", "space_group": "I4/mmm", "share_of_atoms": 0.667, "formation_energy_eV_per_atom": -0.08, "structure_is_from": "our own calculations"}, {"formula": "VFe3", "space_group": "Immm", "share_of_atoms": 0.333, "formation_energy_eV_per_atom": -0.115, "structure_is_from": "our own calculations"}], "energy_above_that_mixture_meV_per_atom": 25}, "structure": {"cell": {"a": 2.906, "c": 8.483}, "sites": [["V", "1a", 0, 0, 0], ["Fe", "1d", 0.5, 0.5, 0.5], ["Fe", "2g", 0, 0, 0.3352], ["Fe", "2h", 0.5, 0.5, 0.1691]], "relaxed_in": "r²SCAN", "before_relaxation": {"source": "a calculated one from the Alexandria database", "space_group": "P4/mmm", "cell": {"a": 2.89, "c": 8.431}, "sites": [["V", "1a", 0, 0, 0], ["Fe", "1d", 0.5, 0.5, 0.5], ["Fe", "2g", 0, 0, 0.3338], ["Fe", "2h", 0.5, 0.5, 0.1658]]}}, "notes_on_the_results": {"notes": ["The relaxed crystal is itself among the listed phases, one from Alexandria."]}, "run_times": {"relaxation_and_ground_state": ["The learned potential PET-OMat, first guess at the structure, which DFT may not use (6 atoms): 10 s on 4 vCPUs (AMD EPYC).", "r²SCAN single point, 3 runs (6 atoms, spin-polarised): from 13 s (128 k-points) to 4.7 min (588 k-points, light settings) on 4 vCPUs (AMD EPYC), summing to 5.4 min.", "r²SCAN relaxation (6 atoms, 486 k-points, spin-polarised, 6 steps): 13 s on 4 vCPUs (AMD EPYC).", "r²SCAN relaxation, 2 runs (spin-polarised): 12 s (6 atoms, 1,152 k-points, 4 steps) and 21 s (12 atoms, 294 k-points, 8 steps) on 16 vCPUs (AMD EPYC).", "r²SCAN single point, 35 runs: from 5 s (6 atoms, 588 k-points, light settings) to 33 s (12 atoms, 300 k-points, spin-polarised, light settings) on 4 vCPUs (AMD EPYC), summing to 9.9 min.", "r²SCAN single point, 5 runs (12 atoms, spin-polarised): from 8 s (400 k-points, light settings) to 22 s (648 k-points) on 16 vCPUs, summing to 66 s.", "r²SCAN single point with band energies (6 atoms, 1,152 k-points, bands at 288 k-points, spin-polarised): 14 s on 16 vCPUs (AMD EPYC).", "Together these used 93 vCPU-minutes."]}}